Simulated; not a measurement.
{"formula": "Mo2IrPt", "space_group": "Pmm2", "property": "plasma frequency and Fermi velocity", "method": {"name": "r²SCAN", "program": "The DFT code and BoltzTraP2 26.3.1", "known_error": "In our tests on 28 metals, its plasma frequencies missed the measured ones by 13% in the median and were mostly too high, most of all in the magnets Fe and FeSn, at 1.7 and 2.6 times the measured."}, "notes": ["BoltzTraP2 interpolated the bands from 540 irreducible k-points. The sums over the Fermi surface are at 300 K, without spin–orbit coupling. The plasma frequency is Drude's, unscreened. All electrons are taken to have one mean free path λ, which isn't calculated. Correlations that make electrons heavier are left out."], "values": {"plasma_frequency_eV": 5.76, "rms_fermi_velocity_1e5_m_per_s": 6.14, "resistivity_times_mean_free_path_1e-16_ohm_m2": 9.28, "lowest_plasma_frequency_eV": 4.62, "highest_plasma_frequency_eV": 6.66, "resistivity_times_mean_free_path_along_best_axis_1e-16_ohm_m2": 7.02, "resistivity_times_mean_free_path_along_worst_axis_1e-16_ohm_m2": 14.0}, "structure": {"cell": {"a": 2.745, "b": 4.448, "c": 4.881}, "sites": [["Mo", "1a", 0, 0, 0], ["Mo", "1b", 0, 0.5, 0.3342], ["Ir", "1c", 0.5, 0, 0.4954], ["Pt", "1d", 0.5, 0.5, 0.8357]], "relaxed_in": "r²SCAN", "starting_structure": "a calculated one from the Open Quantum Materials Database"}, "ground_state": {"method": "r²SCAN", "program": "dft", "energy_above_hull_meV_per_atom": 0, "magnetic_order": "none"}, "notes_on_the_results": {"notes": ["The plasma frequency is 6.66 eV along a, 5.80 along b and 4.62 along c, with a root mean square of 5.76. On their own k-mesh, these sums have 0.50 states per eV and atom at the Fermi level.", "The resistivity times λ is 7.02 × 10⁻¹⁶ Ω m² along a, 9.13 along b and 14.0 along c, with a harmonic mean of 9.28."]}, "run_times": {"this_property": ["r²SCAN single point with band energies, 3 runs (4 atoms, 672 k-points): from 18 s (bands at 208 k-points) to 23 s (bands at 540 k-points) on 4 vCPUs (AMD EPYC), summing to 59 s.", "BoltzTraP2, band interpolation and Boltzmann transport, 2 runs (4 atoms): 9 s (6 bands, 208 irreducible k-points) and 12 s (7 bands, 540 irreducible k-points) on 4 vCPUs (AMD EPYC).", "Together these used 5.3 vCPU-minutes."]}}